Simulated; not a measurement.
{"formula": "In2Te5", "space_group": "Cc", "property": "a calculation that gave no result", "of": {"calculation": "a search for hops in a learned potential", "settings": {"ion": "Te", "by": "interstitial", "charge": 0}}, "method": {"name": "a search for hops in a learned potential, for the crystal as relaxed in r²SCAN+rVV10", "program": "UPET 0.3.1, and the DFT code"}, "notes": ["The remaining notes are on the crystal's structure and ground state.", "Without spin–orbit coupling, a narrow gap in r²SCAN+rVV10 of a compound of Sb, Te, Hg or Tl can be too wide as well as too narrow."], "structure": {"cell": {"a": 4.333, "b": 16.617, "c": 13.64, "beta": 91.17}, "sites": [["In", "4a", 0, 0.0026, 0], ["In", "4a", 0.0111, 0.3845, 0.1692], ["Te", "4a", 0.0116, 0.0102, 0.7115], ["Te", "4a", 0.024, 0.3065, 0.5897], ["Te", "4a", 0.4674, 0.3408, 0.4366], ["Te", "4a", 0.4879, 0.2701, 0.7404], ["Te", "4a", 0.4957, 0.1026, 0.458]], "relaxed_in": "r²SCAN+rVV10", "starting_structure": "a calculated one from the Materials Project"}, "ground_state": {"method": "r²SCAN+rVV10", "program": "dft", "energy_above_hull_meV_per_atom": 0, "magnetic_order": "none"}, "notes_on_the_results": {"notes": ["No barrier is given for interstitial Te in a neutral cell, since the search in the learned potential failed to reach the saddle of a hop that may decide the barrier, and a second search, in PET-OMat, gave no sound path either. So DFT had no sound path to calculate. The search ran in the learned potential PET-MAD, in a supercell of 56 atoms that repeats every 8.7 Å, with the crystal's lattice held. The interstitial and its saddles were then relaxed again in a cell of 224 atoms (21.5 Å), whose energies are given. The potential has no notion of charge. The interstitial can rest in several forms. Form A is a pair of Te atoms 2.78 Å apart that share one Te5 site. Form B, which is 0.02 eV higher, is a pair of Te atoms 2.76 Å apart that share one Te5 site. Form C, which is 0.39 eV higher, is a pair of Te atoms 2.71 Å apart that share one Te1 site. Form D, which is 0.28 eV higher, is a pair of Te atoms 2.81 Å apart that share one Te3 site. Energies are counted from the interstitial's lowest form. The interstitial's lowest hops are one from form A to form B, of 1.63 Å along a, with its saddle at 0.09 eV; one from form D to form D, in which 3 atoms move together, by 1.97, 1.51 and 1.38 Å, at 0.35 eV (0.76 in the smaller cell); one from form B to form D, in which 4 atoms move, but not in step, by 3.19, 2.93, 1.51 and 1.46 Å, at 0.36 eV (0.77 in the smaller cell); one from form A to form D, in which 3 atoms move together, by 4.07, 1.51 and 1.44 Å, at 0.61 eV; one from form B to form C, in which 3 atoms move together, by 3.63, 1.81 and 1.46 Å, at 0.74 eV. Of 40 candidate hops, 15 were followed to a saddle, and 3 of those proved to be several hops in a row. As the potential relaxes them, without DFT, the hops that it followed to a saddle cross the crystal along a at 0.35 eV, which fails a check and may be far off. That figure doesn't count as a value. Halfway along, and roughly relaxed by the potential in the smaller cell, 2 hops whose saddles weren't reached lie at 0.50 eV and 0.51 eV. The search broke down there, so that is no result. The search was then repeated with PET-OMat as the potential. As the potential relaxes them, without DFT, the hops that it followed to a saddle cross the crystal along a at 0.35 eV, which is at best an upper limit. That figure doesn't count as a value. Halfway along, and roughly relaxed by the potential in the smaller cell, 2 hops whose saddles weren't reached lie at 0.40 eV and 0.41 eV. The search broke down there, so that is no result. Their bands had their highest images at 7.51 eV and 5.98 eV when given up, which is no result either. Every barrier, place, length and energy here, but the perfect crystal's, comes from structures that the learned potential relaxed and DFT didn't. Fixed settings of the search for hops, unless a run says otherwise: BFGS relaxes the defect's forms to 0.015 eV/Å or for 150 steps, whichever comes first. Each hop is first relaxed halfway along, in up to 5 of the roomiest ways past the atoms in between. Only hops that may bear on a barrier, and a few more, get a band, by one of those ways. Another way gets one only if its middle lies below that band's top, so a lower way can be missed. A band starts with 5 to 9 images between its ends, and has springs of 1 eV/Å² and the improved tangent. FIRE moves it to 0.3 eV/Å or for 25 steps, and then, with its top image climbing and looser limits for the others, to 0.04 eV/Å or for 80 steps. A band that passes a resting place is split there. A top image that hasn't settled is then moved on its own, by BFGS. A hop is given up if its ends relax to other places, if over 0.12 eV/Å is left on its top image, or if an atom jumps over 2.2 Å between images. In a larger cell BFGS relaxes each form and saddle to 0.01 eV/Å or for 110 steps, with a saddle kept from moving along its band. Any band still running 120 minutes into the search is stopped, and so is any relaxation at 180 minutes. Within one search, any second potential only recalculates the energies, with no atom moved, and its figures aren't given here."]}, "run_times": {"this_calculation": ["The learned potential PET-MAD, relaxations and nudged elastic bands for an interstitial's hops, then single points of the smaller cell in PET-OMat (57 atoms, at least 15 paths, minima and saddles relaxed again with 225 atoms): 33 min on 16 vCPUs (Intel Xeon).", "The learned potential PET-OMat, relaxations and nudged elastic bands for an interstitial's hops, then single points of the smaller cell in PET-MAD (57 atoms, at least 22 paths, minima and saddles relaxed again with 225 atoms): 44 min on 16 vCPUs (Intel Xeon).", "Together these used 21 vCPU-hours."]}}